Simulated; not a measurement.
{"step": "Ir(CH2CHCH2)2* → Ir(CH2CHCH2)(CH2CCH2)* + H*", "face": "Ir(111)", "about": "Part of a network of reactions for the thermal atomic layer deposition of Ir on itself. The slab was cut from the crystal at rev-vdW-DF2's lattice (a = 3.859 Å), and is 11.1 Å thick, with its lowest 67% of atoms held. In rev-vdW-DF2's tests of this slab with Cl, CO and an adatom, a finer k-mesh than the energies' moved an energy of adsorption by up to 0.02 eV (1.0%), a wider cell (where the site was the same) by 0.05 eV (2.3%), and more held layers by 0.06 eV (2.9%), where the percentages are of those energies' mean size.", "method": "Plane-wave PAW DFT in our DFT code. rev-vdW-DF2 made the structures and vibrations, from starts that learned potentials proposed, and r²SCAN+rVV10, optB88-vdW and RPBE are single points on those structures. optB88-vdW is close kin to rev-vdW-DF2, so their agreement shows little, and RPBE has no dispersion, so it binds large fragments too weakly. A star marks what is adsorbed. Each fragment is alone in its cell on a clean face, where a film that grows is crowded and rough. Energies are electronic, with no zero-point energy unless they say so. The slab is Ir96, with its lowest 64 atoms held, in a cell of 1.03 nm² by 30 Å, with a dipole correction. Its k-mesh is 2×2 shifted for structures and 3×3 shifted for energies, which are extrapolated from a Gaussian smearing of 0.2 eV. Each energy had a search for lower electronic states. rev-vdW-DF2's also tested for a magnet, and the other methods have spin only where it found one. Wavenumbers are with the slab held still, so by the reduced mass the stretch of a bond to one of its atoms is too low, by up to about half where that atom is much the lighter. Reactants and products are each at their lowest found, and apart, from runs that aren't among those timed here. Atoms count as bonded within 1.22 times the sum of their covalent radii plus 0.1 Å, and hollows of different stacking aren't told apart.", "search": "The learned potential PET-MAD began 18 scans and 40 guesses with the bonds half made, and refined the lowest, which it also tried at 24 other places. Another learned potential climbed from 32 copies of the lowest tops. A second search began from a low pose of Ir(CH2CHCH2)2* that DFT had relaxed, and DFT also tried pulling that apart. DFT tried 2 of the lowest paths, and a lower one may exist. Moves between sites and conformers are taken to be faster than the step. One calculator jumped between all these structures, which is the likely cause of any warning on its trajectory's energy.", "known_errors": ["Against 15 barriers of small molecules on Ru, Rh, Ir and NiAl, derived from measurements (three are those of functionals that match molecular beams, one of them RPBE), the mean absolute error was 0.41 eV (46% of the mean size) in rev-vdW-DF2, 0.50 (55%) in r²SCAN+rVV10, 0.35 (39%) in optB88-vdW and 0.16 (18%) in RPBE. On average rev-vdW-DF2 put the 7 from the gas 0.56 eV (77%) too low, the 5 splittings on the surface 0.29 eV (31%) too low and the 3 recombinations 0.28 eV (22%) too high. In rev-vdW-DF2, 29 differences between them of over 0.2 eV (0.87 on average) were 58% off, and 86% had the right sign. So rev-vdW-DF2 missed our pass mark (0.2 eV and 25%, with differences under 50% off and 85% right in sign). RPBE met it. Trends between faces are barely tested. No measured case had a halogen, a precursor or a large ligand, or was on Mo or a silicide.", "In all 26 whole reactions that were checked against tabulated enthalpies (of metal halides, carbonyls and RuO₄), all four methods put the way from the gaseous precursor to the film too far uphill, by a mean 1.6 to 1.9 eV a molecule (47% to 57% of the mean size). Their spread doesn't show this error, and how it's shared among the steps is unknown.", "A random 162 steps were searched again on PET-MAD alone, about three times as hard and from another seed. In rev-vdW-DF2 its top was over 0.1 eV lower (about 14% of a typical barrier) in 24, and that much higher in 11. Only 10 of the lower ones were converged saddles that lead to the products, and those were at most 0.5 eV lower.", "As a test of the program alone, VASP made r²SCAN+rVV10 single points on the same structures for 1099 steps of smaller fragments without spin. Its barriers differed from our DFT code's by a mean 0.004 eV (0.6% of their mean size), and by at most 0.03."], "outcome": "The top is a saddle that was converged on DFT's forces, with a negative curvature along its mode. DFT relaxations from its two sides gave the structures before and after it. Those could stop at 0.05 eV/Å, so either may be a shelf and no true minimum.", "top_above_the_reactants_eV": {"rev-vdW-DF2": 0.5, "r²SCAN+rVV10": 0.5, "optB88-vdW": 0.6, "RPBE": 0.43, "range": "0.17 eV, 33% of their mean size (0.10 eV without RPBE)"}, "reaction_energy_eV": {"rev-vdW-DF2": -0.28, "r²SCAN+rVV10": -0.35, "optB88-vdW": -0.23, "RPBE": -0.27, "range": "0.12 eV, 42% of their mean size (0.12 eV without RPBE)", "signs": "agree"}, "rates": {"about": "By transition-state theory, at kT/h over the highest in free energy of the top and the two sides, with no tunnelling, diffusion or count of equivalent paths. Where two fragments meet, a constant is per site, and is to be multiplied by both coverages. The adsorbate's atoms vibrate harmonically on a rigid slab, with imaginary modes and those under 50 cm⁻¹ raised to that, which understates the entropy of what is loosely bound.", "°C": [200, 300, 400], "forward": {"rev-vdW-DF2_zero_point_change_to_the_top_eV": -0.13, "rev-vdW-DF2_prefactor_over_the_top_at_300_°C_per_s": "1.1e+13", "log10_rate_constant_per_s": {"rev-vdW-DF2": [9.0, 9.8, 10.3], "r²SCAN+rVV10": [9.0, 9.8, 10.3], "optB88-vdW": [8.0, 8.9, 9.6], "RPBE": [9.8, 10.4, 10.9], "range": [1.8, 1.5, 1.3], "range_without_RPBE": [1.0, 0.9, 0.7]}}, "backward": {"rev-vdW-DF2_zero_point_change_to_the_top_eV": -0.02, "rev-vdW-DF2_prefactor_over_the_top_at_300_°C_per_s": "1.3e+13", "log10_rate_constant_per_s": {"rev-vdW-DF2": [4.9, 6.3, 7.4], "r²SCAN+rVV10": [4.2, 5.8, 6.9], "optB88-vdW": [4.4, 6.0, 7.0], "RPBE": [5.8, 7.1, 8.0], "range": [1.6, 1.3, 1.1], "range_without_RPBE": [0.7, 0.5, 0.5]}}}, "in_rev-vdW-DF2": {"apart": {"Ir(CH2CHCH2)2*": "Ir to 3 Ir; C to 1 Ir (×3)", "Ir(CH2CHCH2)(CH2CCH2)*": "Ir to 3 Ir; C to 1 Ir (×3)", "H*": "H to 1 Ir"}, "along_the_path": {"before": {"eV_against_the_top_on_the_structures_mesh": -0.2, "parting_C13–H14_Å": 1.11, "bonded": "Ir to 3 Ir; C to 1 Ir (×2)"}, "top": {"eV_against_the_top_on_the_structures_mesh": 0.0, "parting_C13–H14_Å": 1.5, "bonded": "Ir to 3 Ir; C to 2 Ir; H to 1 Ir; C to 1 Ir"}, "after": {"eV_against_the_top_on_the_structures_mesh": -0.4, "parting_C13–H14_Å": 2.45, "bonded": "Ir to 3 Ir; C to 2 Ir; H to 1 Ir; C to 1 Ir"}}, "at_the_top": {"bonds_to_the_slab_Å": {"Ir1–Ir(s)": [2.58, 2.61, 2.7], "C13–Ir(s)": [2.14, 2.26], "H14–Ir(s)": [1.66], "C15–Ir(s)": [2.11]}, "own_bonds_Å": {"Ir1–C2": 2.17, "Ir1–C5": 2.14, "C2–C5": 1.43, "Ir1–C7": 2.15, "C5–C7": 1.43, "Ir1–C10": 2.13, "C10–C13": 1.49, "C13–C15": 1.49}, "bader_charge_e": 0.04, "bader_charges_e": {"Ir1": 0.33, "C2": -0.08, "C5": -0.08, "C7": -0.11, "C10": -0.09, "C13": -0.17, "C15": -0.1}, "work_function_eV": {"clean": 5.75, "with_it": 4.38}, "d_band_centre_of_the_bonded_atoms_when_clean_eV": -2.13, "largest_move_of_a_slab_atom_Å": 0.17, "wavenumbers_cm-1": "684i 51 72 90 109 121 152 179 203 291 356 369 388 396 446 531 568 597 630 693 721 748 784 894 900 914 933 956 988 1000 1018 1051 1085 1161 1177 1201 1367 1378 1381 1442 1456 1922 2920 2932 2989 2992 3012 3015 3062 3099 3101", "structure_Å": "Ir1 0.00 0.00 2.14; C2 0.14 1.68 3.50; H3 0.85 2.38 3.05; H4 -0.80 2.12 3.83; C5 0.61 0.49 4.13; H6 0.04 -0.01 4.92; C7 1.69 -0.17 3.46; H8 1.96 -1.19 3.74; H9 2.50 0.42 3.02; C10 -1.99 -0.33 2.84; H11 -2.48 0.66 2.86; H12 -1.95 -0.77 3.85; C13 -2.55 -1.25 1.82; H14 -3.98 -0.84 1.82; C15 -2.59 -2.72 2.08; H16 -3.49 -3.06 2.61; H17 -1.68 -3.08 2.58; Ir(s) -1.33 -0.94 0.09; Ir(s) 1.44 -0.94 0.05; Ir(s) 0.06 1.48 0.02; Ir(s) -4.04 -0.89 0.16; Ir(s) -2.65 -3.33 0.06"}}, "run_times": ["a search for a fragment's poses with the learned potential PET-MAD (113 atoms): 916 s on 16 vCPUs (AMD EPYC).", "a search for a step's saddles with the learned potential PET-MAD, 2 runs (113 atoms): 790 to 1,897 s each on 16 vCPUs (AMD EPYC).", "rev-vdW-DF2 search for a saddle and its ends in our DFT code, with the learned potential PET-MAD choosing the steps, 3 runs (113 atoms): 1,323 to 5,707 s each on 16 vCPUs (AMD EPYC, Intel Xeon).", "rev-vdW-DF2 relaxation of a slab in our DFT code (96 atoms): 58 s on 16 vCPUs (AMD EPYC).", "rev-vdW-DF2 single point on a slab in our DFT code, with a search for lower electronic states, 3 runs (96 to 113 atoms): 37 to 685 s each on 16 vCPUs (AMD EPYC).", "r²SCAN+rVV10 single point on a slab in our DFT code, with a search for lower electronic states, 2 runs (96 to 113 atoms): 276 to 385 s each on 16 vCPUs (AMD EPYC).", "optB88-vdW single point on a slab in our DFT code, with a search for lower electronic states, 2 runs (96 to 113 atoms): 70 to 88 s each on 16 vCPUs (AMD EPYC).", "RPBE single point on a slab in our DFT code, with a search for lower electronic states, 2 runs (96 to 113 atoms): 52 to 123 s each on 16 vCPUs (AMD EPYC).", "searches for saddles and their ends with a learned potential, and not DFT (113 atoms): 20 s on one shared H100.", "rev-vdW-DF2 force constants of an adsorbate by finite differences in our DFT code, 3 runs (113 atoms): 1,326 to 1,453 s each on 16 vCPUs (AMD EPYC, Intel Xeon)."]}